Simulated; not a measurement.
{"formula": "Ta2MoGa", "space_group": "P4/mmm", "property": "relaxed structure and formation energy", "method": {"name": "r²SCAN", "program": "dft", "known_error": "On alloys and other crystals with few anions or none in our tests, it missed measured formation enthalpies by 0.05 eV per atom and volumes by 1.5% on average. Its competing phases and elements may have used any of our builds. Put on one zero, their energies agreed within 0.13 meV per atom in nine of ten, but about one magnetic run in fifty ended in another state."}, "notes": ["A learned potential took the relaxation's first steps, and DFT finished it. No distortion of lower symmetry was looked for, except any that an order of spins or orbitals brings, so the crystal may be unstable against one.", "The values with spin–orbit coupling rest on a further run, with no atom moved. All the others leave it out.", "The hull is built from a list of measured and predicted phases of these elements, in the same method. Most of those were relaxed by a learned potential and then loosely by DFT, which in a few left the potential's cell as it was.", "In our tests the cohesive energies of 22 transition metals missed by 0.4 eV per atom on average, and a compound carries its elements' errors in proportion.", "The states at the Fermi level are averaged over about 0.1 eV.", "The formation energy is relative to bcc Ta, bcc Mo and α-Ga.", "Our list of phases has no other structure of this formula, so none was compared."], "values": {"formation_energy_eV_per_atom": -0.204, "energy_above_hull_meV_per_atom": 92, "cohesive_energy_eV_per_atom": 6.3, "band_gap_eV": 0.0, "states_at_fermi_level_per_eV_per_atom": 0.62, "unenhanced_sommerfeld_coefficient_mJ_per_K2_per_mol_of_atoms": 1.46, "density_g_per_cm3": 13.25, "volume_Å3_per_atom": 16.52, "magnetic_order": "none", "formation_energy_with_spin_orbit_eV_per_atom": -0.213, "band_gap_with_spin_orbit_eV": 0.0, "states_at_fermi_level_with_spin_orbit_per_eV_per_atom": 0.63, "dimensions_of_bonding": 3, "is_polar": false, "nearest_neighbours_Å": {"Ta–Mo": 2.78, "Ta–Ga": 2.79}, "neighbours": {"Ta": "4 Mo at 2.78 Å, 4 Ga at 2.79 Å and 6 Ta (1 at 2.95, 1 at 2.98 and 4 at 3.34 Å)", "Mo": "8 Ta at 2.78 Å, 2 Ga at 2.96 Å and 4 Mo at 3.34 Å", "Ga": "8 Ta at 2.79 Å and 2 Mo at 2.96 Å"}, "shortest_distances_of_other_pairs_Å": {"Ga–Ga": 3.34}, "lowest_mixture_of_other_formulas": [{"formula": "Ta3Ga2", "space_group": "P4/mbm", "share_of_atoms": 0.595, "formation_energy_eV_per_atom": -0.364, "structure_is_from": "the Materials Project"}, {"formula": "Ta2Mo3", "space_group": "I4/mmm", "share_of_atoms": 0.357, "formation_energy_eV_per_atom": -0.199, "structure_is_from": "Alexandria"}, {"formula": "Mo3Ga", "space_group": "Pm-3n", "share_of_atoms": 0.048, "formation_energy_eV_per_atom": -0.187, "structure_is_from": "the Materials Project"}], "energy_above_that_mixture_meV_per_atom": 92}, "structure": {"cell": {"a": 3.34, "c": 5.923}, "sites": [["Ta", "2g", 0, 0, 0.2488], ["Mo", "1c", 0.5, 0.5, 0], ["Ga", "1d", 0.5, 0.5, 0.5]], "relaxed_in": "r²SCAN", "before_relaxation": {"source": "a calculated one from the Alexandria database", "space_group": "P4/mmm", "cell": {"a": 3.35, "c": 5.994}, "sites": [["Ta", "2g", 0, 0, 0.2487], ["Mo", "1c", 0.5, 0.5, 0], ["Ga", "1d", 0.5, 0.5, 0.5]]}}, "notes_on_the_results": {"notes": ["No lower state came from starting with parallel or opposed spins."]}, "run_times": {"relaxation_and_ground_state": ["The learned potential PET-MAD, first guess at the structure, which DFT may not use (4 atoms): 12 s on 4 vCPUs (AMD EPYC).", "r²SCAN single point, 11 runs: from 5 s (4 atoms, 486 k-points, light settings) to 18 s (4 atoms, 486 k-points, spin-polarised, light settings) on 4 vCPUs (Intel Xeon), summing to 2.1 min.", "r²SCAN relaxation (4 atoms, 576 k-points, 5 steps): 18 s on 4 vCPUs (Intel Xeon).", "r²SCAN relaxation (4 atoms, 3,150 k-points, 5 steps): 8 s on 16 vCPUs (AMD EPYC).", "r²SCAN single point with band energies (4 atoms, 648 k-points, bands at 288 k-points): 10 s on 4 vCPUs (Intel Xeon).", "r²SCAN single point with density of states (4 atoms, 2,250 k-points): 16 s on 4 vCPUs (Intel Xeon).", "r²SCAN+SOC single point with density of states (4 atoms, 2,250 k-points): 16 s on 16 vCPUs (Intel Xeon).", "Together these used 19 vCPU-minutes."]}}